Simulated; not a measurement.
{"material": "amorphous Ti₀.₈Mg₀.₂O₁.₅₄N₀.₁₇ on 4H-SiC", "family": "amorphous insulators on GaN and silicon carbide", "design": {"channel": "4H-SiC", "host": "Ti", "guest": "Mg", "share": 0.2, "nitrogen": 0.1}, "what": "one periodic stack of amorphous Ti₀.₈Mg₀.₂O₁.₅₄N₀.₁₇ and 4H-SiC(0001), with two interfaces", "formula": "Mg8Ti32C120H24N8O72Si120", "method": "Quenched from the melt with the learned potential PET-MAD, and partly relaxed in r²SCAN with the channel's inner planes held. The barriers use this stack's line-up, HSE06 edges for the channel, and dielectric-dependent PBE0 edges for the vibrating glass. The channel is two mirrored halves, whose backs are capped with hydrogen and face each other across a gap.", "check_against_measurements": {"summary": "Barriers for holes were compared with 18 photoemission values from three groups, mostly of simple oxides on GaN. A change of insulator within one group's values was 0.63 eV off, against 1.03 eV for predicting no change, but among the metal oxides alone it was hardly better than predicting no change. Barriers for electrons failed the same check (1.6 eV off, no better than no change), and oxynitrides, the interface's own dipole and the other properties are unchecked.", "properties": {"barrier for holes": {"bar": "missed, with an error in a change of 0.63 eV, where 0.5 was allowed and predicting no change gives 1.03", "least_change_taken_as_resolved": "0.65 eV"}}, "failed": {"barrier for electrons": "an error in a change of 1.63 eV, against a bar of 0.50 and 1.60 for predicting no change"}}, "known_limit": "Against 12 measured cases on GaN and SiC, ten of this method's conduction edges were within about 0.8 eV, as often high as low. MgO's was about 3 eV too low, and that of an oxide of Al and Ti 1.5 eV too high. So a change in the barrier for electrons between insulators was no better than predicting none.", "caveats": ["By our own rule, a cell is partly crystallised if its cations' strongest Bragg peak is over half a perfect crystal's. Glassy ones have 0.15 to 0.4 of it, and some lie between.", "The hybrid's gaps of these glasses can miss those of real films by about 2 eV either way. Silica's is 9.9 eV against a measured 8.9 (Afanas'ev and Stesmans, 2000), and MgO's barriers on GaN are 2.3 eV for holes and 0.1 for electrons, against a measured 1.2 and 2.8 (Supardan and colleagues, 2019)."], "quench_ps": 13.8, "partly_crystallised": false, "strongest_bragg_peak_of_the_cations": 0.394, "barriers_ev": {"electrons": -0.385, "holes": 1.35}, "r2scan_gap_at_one_k_point_ev": 1.924, "largest_force_left_ev_angstrom": 0.134, "structure_from_learned_potential": {"lattice_angstrom": [[9.228, 5.328, 0.0], [-9.228, 5.328, 0.0], [0.0, 0.0, 44.38]], "sites_fractional": [["Si", 0.9995, 0.5011, 0.6181], ["Si", 0.1706, 0.8381, 0.6194], ["Si", 0.0039, 0.0049, 0.6166], ["Si", 0.1714, 0.3381, 0.6168], ["Si", 0.3361, 0.6678, 0.6184], ["Si", 0.3376, 0.1702, 0.6164], ["Si", 0.5053, 0.5056, 0.6173], ["Si", 0.6707, 0.8377, 0.6174], ["Si", 0.4999, 0.9979, 0.6195], ["Si", 0.6703, 0.3393, 0.6175], ["Si", 0.835, 0.6703, 0.6172], ["Si", 0.838, 0.168, 0.6176], ["C", 0.1687, 0.6688, 0.6049], ["C", 0.3371, 0.0018, 0.6037], ["C", 0.1698, 0.1703, 0.6026], ["C", 0.3376, 0.5035, 0.6032], ["C", 0.5023, 0.8349, 0.6039], ["C", 0.5039, 0.338, 0.603], ["C", 0.6697, 0.6711, 0.6031], ["C", 0.8359, 0.0018, 0.6027], ["C", 0.6681, 0.1681, 0.6053], ["C", 0.8356, 0.5038, 0.603], ["C", 0.0031, 0.8363, 0.6038], ["C", 0.0029, 0.3362, 0.6036], ["Si", 0.1669, 0.6671, 0.5616], ["Si", 0.334, 0.9999, 0.5612], ["Si", 0.167, 0.1672, 0.5605], ["Si", 0.3341, 0.5007, 0.5608], ["Si", 0.5001, 0.8336, 0.5612], ["Si", 0.5007, 0.3343, 0.5607], ["Si", 0.6671, 0.6675, 0.5607], ["Si", 0.8336, 0.0, 0.5605], ["Si", 0.6663, 0.1666, 0.5616], ["Si", 0.8337, 0.5007, 0.5607], ["Si", 0.0007, 0.8337, 0.5611], ["Si", 0.0004, 0.3338, 0.561], ["C", 0.1667, 0.5, 0.5467], ["C", 0.3333, 0.8333, 0.5467], ["C", 0.1667, 1.0, 0.5467], ["C", 0.3333, 0.3333, 0.5467], ["C", 0.5, 0.6667, 0.5467], ["C", 0.5, 0.1667, 0.5467], ["C", 0.6667, 0.5, 0.5467], ["C", 0.8333, 0.8333, 0.5467], ["C", 0.6667, 1.0, 0.5467], ["C", 0.8333, 0.3333, 0.5467], ["C", 0.0, 0.6667, 0.5467], ["C", 0.0, 0.1667, 0.5467], ["Si", 0.1667, 0.5, 0.504], ["Si", 0.3333, 0.8333, 0.504], ["Si", 0.1667, 1.0, 0.504], ["Si", 0.3333, 0.3333, 0.504], ["Si", 0.5, 0.6667, 0.504], ["Si", 0.5, 0.1667, 0.504], ["Si", 0.6667, 0.5, 0.504], ["Si", 0.8333, 0.8333, 0.504], ["Si", 0.6667, 1.0, 0.504], ["Si", 0.8333, 0.3333, 0.504], ["Si", 0.0, 0.6667, 0.504], ["Si", 0.0, 0.1667, 0.504], ["C", 0.1667, 0.6667, 0.4898], ["C", 0.3333, 0.0, 0.4898], ["C", 0.1667, 0.1667, 0.4898], ["C", 0.3333, 0.5, 0.4898], ["C", 0.5, 0.8333, 0.4898], ["C", 0.5, 0.3333, 0.4898], ["C", 0.6667, 0.6667, 0.4898], ["C", 0.8333, 0.0, 0.4898], ["C", 0.6667, 0.1667, 0.4898], ["C", 0.8333, 0.5, 0.4898], ["C", 0.0, 0.8333, 0.4898], ["C", 0.0, 0.3333, 0.4898], ["Si", 0.1667, 0.6667, 0.4473], ["Si", 0.3333, 0.0, 0.4473], ["Si", 0.1667, 0.1667, 0.4473], ["Si", 0.3333, 0.5, 0.4473], ["Si", 0.5, 0.8333, 0.4473], ["Si", 0.5, 0.3333, 0.4473], ["Si", 0.6667, 0.6667, 0.4473], ["Si", 0.8333, 0.0, 0.4473], ["Si", 0.6667, 0.1667, 0.4473], ["Si", 0.8333, 0.5, 0.4473], ["Si", 0.0, 0.8333, 0.4473], ["Si", 0.0, 0.3333, 0.4473], ["C", 1.0, 0.5, 0.4332], ["C", 0.1667, 0.8333, 0.4332], ["C", 0.0, 0.0, 0.4332], ["C", 0.1667, 0.3333, 0.4332], ["C", 0.3333, 0.6667, 0.4332], ["C", 0.3333, 0.1667, 0.4332], ["C", 0.5, 0.5, 0.4332], ["C", 0.6667, 0.8333, 0.4332], ["C", 0.5, 1.0, 0.4332], ["C", 0.6667, 0.3333, 0.4332], ["C", 0.8333, 0.6667, 0.4332], ["C", 0.8333, 0.1667, 0.4332], ["Si", 1.0, 0.5, 0.3906], ["Si", 0.1667, 0.8333, 0.3906], ["Si", 0.0, 0.0, 0.3906], ["Si", 0.1667, 0.3333, 0.3906], ["Si", 0.3333, 0.6667, 0.3906], ["Si", 0.3333, 0.1667, 0.3906], ["Si", 0.5, 0.5, 0.3906], ["Si", 0.6667, 0.8333, 0.3906], ["Si", 0.5, 1.0, 0.3906], ["Si", 0.6667, 0.3333, 0.3906], ["Si", 0.8333, 0.6667, 0.3906], ["Si", 0.8333, 0.1667, 0.3906], ["C", 0.1667, 0.6667, 0.3763], ["C", 0.3333, 0.0, 0.3763], ["C", 0.1667, 0.1667, 0.3763], ["C", 0.3333, 0.5, 0.3763], ["C", 0.5, 0.8333, 0.3763], ["C", 0.5, 0.3333, 0.3763], ["C", 0.6667, 0.6667, 0.3763], ["C", 0.8333, 0.0, 0.3763], ["C", 0.6667, 0.1667, 0.3763], ["C", 0.8333, 0.5, 0.3763], ["C", 0.0, 0.8333, 0.3763], ["C", 0.0, 0.3333, 0.3763], ["H", 0.1667, 0.6667, 0.3522], ["H", 0.3333, 0.0, 0.3522], ["H", 0.1667, 0.1667, 0.3522], ["H", 0.3333, 0.5, 0.3522], ["H", 0.5, 0.8333, 0.3522], ["H", 0.5, 0.3333, 0.3522], ["H", 0.6667, 0.6667, 0.3522], ["H", 0.8333, 0.0, 0.3522], ["H", 0.6667, 0.1667, 0.3522], ["H", 0.8333, 0.5, 0.3522], ["H", 0.0, 0.8333, 0.3522], ["H", 0.0, 0.3333, 0.3522], ["Si", 0.9967, 0.5019, 0.9992], ["Si", 0.1601, 0.8294, 0.999], ["Si", 0.9993, 0.002, 0.9994], ["Si", 0.1698, 0.3359, 0.0002], ["Si", 0.3337, 0.6659, 0.0002], ["Si", 0.3278, 0.1615, 0.9989], ["Si", 0.4971, 0.4973, 0.002], ["Si", 0.6665, 0.8363, 0.9997], ["Si", 0.4983, 0.0011, 0.0002], ["Si", 0.6612, 0.3319, 0.9994], ["Si", 0.8283, 0.6642, 0.9997], ["Si", 0.8355, 0.1708, 0.0007], ["C", 0.1654, 0.6662, 0.0134], ["C", 0.3287, 0.9964, 0.0136], ["C", 0.1657, 0.1663, 0.0139], ["C", 0.3337, 0.5012, 0.0156], ["C", 0.4995, 0.8346, 0.0136], ["C", 0.4953, 0.3288, 0.0143], ["C", 0.6646, 0.6679, 0.0138], ["C", 0.8331, 0.0022, 0.0142], ["C", 0.6667, 0.1683, 0.0137], ["C", 0.829, 0.4982, 0.0139], ["C", 0.9957, 0.8326, 0.0136], ["C", 0.001, 0.3368, 0.0138], ["Si", 0.1665, 0.6666, 0.0563], ["Si", 0.3321, 0.9991, 0.0564], ["Si", 0.1667, 0.1665, 0.0565], ["Si", 0.3332, 0.5001, 0.0573], ["Si", 0.4999, 0.8335, 0.0565], ["Si", 0.4989, 0.332, 0.0568], ["Si", 0.6666, 0.6673, 0.0567], ["Si", 0.8335, 0.0004, 0.0567], ["Si", 0.6669, 0.1673, 0.0566], ["Si", 0.8325, 0.4995, 0.0565], ["Si", 0.9993, 0.8333, 0.0564], ["Si", 0.0003, 0.3342, 0.0565], ["C", 0.1667, 0.5, 0.0708], ["C", 0.3333, 0.8333, 0.0708], ["C", 0.1667, 1.0, 0.0708], ["C", 0.3333, 0.3333, 0.0708], ["C", 0.5, 0.6667, 0.0708], ["C", 0.5, 0.1667, 0.0708], ["C", 0.6667, 0.5, 0.0708], ["C", 0.8333, 0.8333, 0.0708], ["C", 0.6667, 1.0, 0.0708], ["C", 0.8333, 0.3333, 0.0708], ["C", 0.0, 0.6667, 0.0708], ["C", 0.0, 0.1667, 0.0708], ["Si", 0.1667, 0.5, 0.1135], ["Si", 0.3333, 0.8333, 0.1135], ["Si", 0.1667, 1.0, 0.1135], ["Si", 0.3333, 0.3333, 0.1135], ["Si", 0.5, 0.6667, 0.1135], ["Si", 0.5, 0.1667, 0.1135], ["Si", 0.6667, 0.5, 0.1135], ["Si", 0.8333, 0.8333, 0.1135], ["Si", 0.6667, 1.0, 0.1135], ["Si", 0.8333, 0.3333, 0.1135], ["Si", 0.0, 0.6667, 0.1135], ["Si", 0.0, 0.1667, 0.1135], ["C", 0.1667, 0.6667, 0.1277], ["C", 0.3333, 0.0, 0.1277], ["C", 0.1667, 0.1667, 0.1277], ["C", 0.3333, 0.5, 0.1277], ["C", 0.5, 0.8333, 0.1277], ["C", 0.5, 0.3333, 0.1277], ["C", 0.6667, 0.6667, 0.1277], ["C", 0.8333, 0.0, 0.1277], ["C", 0.6667, 0.1667, 0.1277], ["C", 0.8333, 0.5, 0.1277], ["C", 0.0, 0.8333, 0.1277], ["C", 0.0, 0.3333, 0.1277], ["Si", 0.1667, 0.6667, 0.1702], ["Si", 0.3333, 0.0, 0.1702], ["Si", 0.1667, 0.1667, 0.1702], ["Si", 0.3333, 0.5, 0.1702], ["Si", 0.5, 0.8333, 0.1702], ["Si", 0.5, 0.3333, 0.1702], ["Si", 0.6667, 0.6667, 0.1702], ["Si", 0.8333, 0.0, 0.1702], ["Si", 0.6667, 0.1667, 0.1702], ["Si", 0.8333, 0.5, 0.1702], ["Si", 0.0, 0.8333, 0.1702], ["Si", 0.0, 0.3333, 0.1702], ["C", 1.0, 0.5, 0.1843], ["C", 0.1667, 0.8333, 0.1843], ["C", 0.0, 0.0, 0.1843], ["C", 0.1667, 0.3333, 0.1843], ["C", 0.3333, 0.6667, 0.1843], ["C", 0.3333, 0.1667, 0.1843], ["C", 0.5, 0.5, 0.1843], ["C", 0.6667, 0.8333, 0.1843], ["C", 0.5, 1.0, 0.1843], ["C", 0.6667, 0.3333, 0.1843], ["C", 0.8333, 0.6667, 0.1843], ["C", 0.8333, 0.1667, 0.1843], ["Si", 1.0, 0.5, 0.2269], ["Si", 0.1667, 0.8333, 0.2269], ["Si", 0.0, 0.0, 0.2269], ["Si", 0.1667, 0.3333, 0.2269], ["Si", 0.3333, 0.6667, 0.2269], ["Si", 0.3333, 0.1667, 0.2269], ["Si", 0.5, 0.5, 0.2269], ["Si", 0.6667, 0.8333, 0.2269], ["Si", 0.5, 1.0, 0.2269], ["Si", 0.6667, 0.3333, 0.2269], ["Si", 0.8333, 0.6667, 0.2269], ["Si", 0.8333, 0.1667, 0.2269], ["C", 0.1667, 0.6667, 0.2411], ["C", 0.3333, 0.0, 0.2411], ["C", 0.1667, 0.1667, 0.2411], ["C", 0.3333, 0.5, 0.2411], ["C", 0.5, 0.8333, 0.2411], ["C", 0.5, 0.3333, 0.2411], ["C", 0.6667, 0.6667, 0.2411], ["C", 0.8333, 0.0, 0.2411], ["C", 0.6667, 0.1667, 0.2411], ["C", 0.8333, 0.5, 0.2411], ["C", 0.0, 0.8333, 0.2411], ["C", 0.0, 0.3333, 0.2411], ["H", 0.1667, 0.6667, 0.2653], ["H", 0.3333, 0.0, 0.2653], ["H", 0.1667, 0.1667, 0.2653], ["H", 0.3333, 0.5, 0.2653], ["H", 0.5, 0.8333, 0.2653], ["H", 0.5, 0.3333, 0.2653], ["H", 0.6667, 0.6667, 0.2653], ["H", 0.8333, 0.0, 0.2653], ["H", 0.6667, 0.1667, 0.2653], ["H", 0.8333, 0.5, 0.2653], ["H", 0.0, 0.8333, 0.2653], ["H", 0.0, 0.3333, 0.2653], ["N", 0.3429, 0.1794, 0.6548], ["Ti", 0.1912, 0.1842, 0.6771], ["O", 0.1938, 0.4748, 0.911], ["O", 0.3521, 0.6092, 0.8602], ["O", 0.5159, 0.685, 0.6991], ["O", 0.0681, 0.8862, 0.8131], ["O", 0.855, 0.0878, 0.9047], ["O", 0.6732, 0.3579, 0.6545], ["N", 0.6955, 0.0261, 0.7051], ["O", 0.1374, 0.132, 0.8991], ["O", 0.4665, 0.4224, 0.7484], ["O", 0.4983, 0.5446, 0.9131], ["O", 0.5713, 0.4546, 0.7993], ["Ti", 0.8373, 0.0115, 0.9442], ["O", 0.5129, 0.9462, 0.8525], ["Ti", 0.5176, 0.6212, 0.876], ["O", 0.6124, 0.2995, 0.7577], ["O", 0.6791, 0.8453, 0.6549], ["Ti", 0.0675, 0.0509, 0.7371], ["O", 0.9808, 0.6516, 0.7038], ["O", 0.3198, 0.1408, 0.9616], ["Ti", 0.8624, 0.4932, 0.8741], ["O", 0.452, 0.4184, 0.8586], ["O", 0.4845, 0.9738, 0.6566], ["Ti", 0.8457, 0.4737, 0.684], ["Ti", 0.2607, 0.0075, 0.8101], ["Ti", 0.845, 0.7977, 0.7665], ["O", 0.8348, 0.8426, 0.6979], ["O", 0.8303, 0.6749, 0.6544], ["O", 0.7827, 0.5399, 0.9104], ["O", 0.5606, 0.0667, 0.9032], ["Ti", 0.7807, 0.1438, 0.8037], ["Mg", 0.2903, 0.2248, 0.8644], ["O", 0.0168, 0.1623, 0.706], ["Mg", 0.9295, 0.5074, 0.8017], ["O", 0.668, 0.6757, 0.7511], ["O", 0.3074, 0.0053, 0.9146], ["Ti", 0.65, 0.1781, 0.7272], ["O", 0.1173, 0.2167, 0.843], ["Ti", 0.8439, 0.0313, 0.6834], ["N", 0.1864, 0.3528, 0.9623], ["Ti", 0.8905, 0.7873, 0.8344], ["O", 0.8171, 0.6454, 0.9627], ["Ti", 0.4806, 0.1335, 0.9357], ["O", 0.6163, 0.8195, 0.8882], ["O", 0.2727, 0.4527, 0.7893], ["Ti", 0.1575, 0.2601, 0.7977], ["Ti", 0.3341, 0.5045, 0.9428], ["O", 0.9925, 0.431, 0.8632], ["Ti", 0.0285, 0.6776, 0.7439], ["O", 0.2217, 0.7568, 0.7577], ["Ti", 0.6151, 0.4617, 0.8389], ["O", 0.5022, 0.0189, 0.9637], ["O", 0.0354, 0.4911, 0.7591], ["Ti", 0.5241, 0.876, 0.6901], ["O", 0.9315, 0.9216, 0.863], ["O", 0.0326, 0.5983, 0.9044], ["O", 0.6811, 0.6508, 0.8531], ["O", 0.9885, 0.5064, 0.9621], ["Mg", 0.3354, 0.0016, 0.6837], ["O", 0.4201, 0.9034, 0.7183], ["O", 0.7851, 0.3026, 0.8079], ["O", 0.012, 0.018, 0.6537], ["Ti", 0.6731, 0.4921, 0.747], ["Ti", 0.6626, 0.9992, 0.8786], ["N", 0.8595, 0.6052, 0.7675], ["Mg", 0.3572, 0.7561, 0.8318], ["O", 0.3404, 0.6593, 0.6552], ["O", 0.6783, 0.5126, 0.7023], ["O", 0.037, 0.8599, 0.7474], ["O", 0.8827, 0.6021, 0.8392], ["O", 0.6824, 0.8581, 0.9626], ["Ti", 0.3298, 0.517, 0.6834], ["O", 0.4266, 0.7359, 0.7824], ["O", 0.9754, 0.487, 0.6545], ["Ti", 0.6153, 0.4626, 0.9334], ["O", 0.0077, 0.8391, 0.9156], ["Ti", 0.9779, 0.1027, 0.8695], ["O", 0.8458, 0.1544, 0.6538], ["O", 0.8496, 0.1768, 0.9628], ["O", 0.5187, 0.5189, 0.6545], ["O", 0.1315, 0.8139, 0.9623], ["Ti", 0.2128, 0.5919, 0.7788], ["Mg", 0.0087, 0.833, 0.6796], ["Ti", 0.5039, 0.323, 0.681], ["O", 0.7879, 0.8073, 0.8054], ["O", 0.495, 0.4913, 0.965], ["Mg", 0.0219, 0.3628, 0.9413], ["O", 0.1852, 0.3456, 0.6539], ["Mg", 0.0181, 0.352, 0.7246], ["O", 0.3555, 0.9061, 0.8079], ["Ti", 0.4214, 0.9104, 0.7677], ["O", 0.2473, 0.7731, 0.8713], ["O", 0.3558, 0.0592, 0.7694], ["Ti", 0.1648, 0.5671, 0.8798], ["Ti", 0.9759, 0.6769, 0.9362], ["O", 0.6372, 0.3239, 0.962], ["O", 0.2088, 0.5006, 0.7101], ["O", 0.166, 0.0263, 0.7013], ["Ti", 0.4175, 0.2627, 0.7717], ["O", 0.8892, 0.9795, 0.7543], ["N", 0.5118, 0.1902, 0.704], ["Ti", 0.6798, 0.6839, 0.6833], ["O", 0.3476, 0.6595, 0.9634], ["O", 0.8059, 0.0878, 0.8465], ["Mg", 0.489, 0.5826, 0.777], ["O", 0.9656, 0.209, 0.7916], ["O", 0.1739, 0.8522, 0.6557], ["Ti", 0.1395, 0.0161, 0.93], ["O", 0.1481, 0.6081, 0.8139], ["O", 0.5053, 0.2992, 0.9142], ["O", 0.6853, 0.359, 0.8618], ["N", 0.8224, 0.3374, 0.7118], ["N", 0.1975, 0.1935, 0.7614], ["O", 0.3401, 0.3427, 0.6968], ["N", 0.9986, 0.0136, 0.9602], ["Ti", 0.3723, 0.9615, 0.8779], ["O", 0.3142, 0.0564, 0.8529], ["O", 0.3189, 0.213, 0.8104], ["O", 0.6236, 0.0513, 0.77]]}, "structure_after_r2scan": {"lattice_angstrom": [[9.228, 5.328, 0.0], [-9.228, 5.328, 0.0], [0.0, 0.0, 44.38]], "sites_fractional": [["Si", 0.9973, 0.499, 0.618], ["Si", 0.1685, 0.8357, 0.6191], ["Si", 0.0018, 0.0029, 0.6165], ["Si", 0.1692, 0.3363, 0.6168], ["Si", 0.3342, 0.6662, 0.6183], ["Si", 0.3354, 0.1679, 0.6165], ["Si", 0.5032, 0.5034, 0.6172], ["Si", 0.6689, 0.8357, 0.6172], ["Si", 0.498, 0.996, 0.6192], ["Si", 0.6682, 0.3369, 0.6172], ["Si", 0.8331, 0.6678, 0.6171], ["Si", 0.836, 0.1662, 0.6176], ["C", 0.1669, 0.6669, 0.6049], ["C", 0.3351, 0.0, 0.6036], ["C", 0.1681, 0.1687, 0.6028], ["C", 0.3356, 0.5017, 0.6033], ["C", 0.5008, 0.8331, 0.6039], ["C", 0.5019, 0.3359, 0.6031], ["C", 0.668, 0.6692, 0.6031], ["C", 0.8342, 0.0003, 0.6027], ["C", 0.6666, 0.1665, 0.6053], ["C", 0.8338, 0.5018, 0.603], ["C", 0.0012, 0.8344, 0.6038], ["C", 0.0011, 0.3345, 0.6037], ["Si", 0.1666, 0.6667, 0.5616], ["Si", 0.3337, 0.9996, 0.5611], ["Si", 0.1668, 0.167, 0.5605], ["Si", 0.3338, 0.5003, 0.5608], ["Si", 0.4999, 0.8332, 0.5611], ["Si", 0.5003, 0.3338, 0.5606], ["Si", 0.6668, 0.6672, 0.5607], ["Si", 0.8333, 0.9997, 0.5605], ["Si", 0.6662, 0.1662, 0.5615], ["Si", 0.8334, 0.5004, 0.5607], ["Si", 0.0002, 0.8333, 0.561], ["Si", 0.0001, 0.3335, 0.5609], ["C", 0.1667, 0.5, 0.5467], ["C", 0.3333, 0.8333, 0.5467], ["C", 0.1667, 1.0, 0.5467], ["C", 0.3333, 0.3333, 0.5467], ["C", 0.5, 0.6667, 0.5467], ["C", 0.5, 0.1667, 0.5467], ["C", 0.6667, 0.5, 0.5467], ["C", 0.8333, 0.8333, 0.5467], ["C", 0.6667, 1.0, 0.5467], ["C", 0.8333, 0.3333, 0.5467], ["C", 0.0, 0.6667, 0.5467], ["C", 0.0, 0.1667, 0.5467], ["Si", 0.1667, 0.5, 0.504], ["Si", 0.3333, 0.8333, 0.504], ["Si", 0.1667, 1.0, 0.504], ["Si", 0.3333, 0.3333, 0.504], ["Si", 0.5, 0.6667, 0.504], ["Si", 0.5, 0.1667, 0.504], ["Si", 0.6667, 0.5, 0.504], ["Si", 0.8333, 0.8333, 0.504], ["Si", 0.6667, 1.0, 0.504], ["Si", 0.8333, 0.3333, 0.504], ["Si", 0.0, 0.6667, 0.504], ["Si", 0.0, 0.1667, 0.504], ["C", 0.1667, 0.6667, 0.4898], ["C", 0.3333, 0.0, 0.4898], ["C", 0.1667, 0.1667, 0.4898], ["C", 0.3333, 0.5, 0.4898], ["C", 0.5, 0.8333, 0.4898], ["C", 0.5, 0.3333, 0.4898], ["C", 0.6667, 0.6667, 0.4898], ["C", 0.8333, 0.0, 0.4898], ["C", 0.6667, 0.1667, 0.4898], ["C", 0.8333, 0.5, 0.4898], ["C", 0.0, 0.8333, 0.4898], ["C", 0.0, 0.3333, 0.4898], ["Si", 0.1667, 0.6667, 0.4473], ["Si", 0.3333, 0.0, 0.4473], ["Si", 0.1667, 0.1667, 0.4473], ["Si", 0.3333, 0.5, 0.4473], ["Si", 0.5, 0.8333, 0.4473], ["Si", 0.5, 0.3333, 0.4473], ["Si", 0.6667, 0.6667, 0.4473], ["Si", 0.8333, 0.0, 0.4473], ["Si", 0.6667, 0.1667, 0.4473], ["Si", 0.8333, 0.5, 0.4473], ["Si", 0.0, 0.8333, 0.4473], ["Si", 0.0, 0.3333, 0.4473], ["C", 1.0, 0.5, 0.4332], ["C", 0.1667, 0.8333, 0.4332], ["C", 0.0, 0.0, 0.4332], ["C", 0.1667, 0.3333, 0.4332], ["C", 0.3333, 0.6667, 0.4332], ["C", 0.3333, 0.1667, 0.4332], ["C", 0.5, 0.5, 0.4332], ["C", 0.6667, 0.8333, 0.4332], ["C", 0.5, 1.0, 0.4332], ["C", 0.6667, 0.3333, 0.4332], ["C", 0.8333, 0.6667, 0.4332], ["C", 0.8333, 0.1667, 0.4332], ["Si", 1.0, 0.5, 0.3906], ["Si", 0.1667, 0.8333, 0.3906], ["Si", 0.0, 0.0, 0.3906], ["Si", 0.1667, 0.3333, 0.3906], ["Si", 0.3333, 0.6667, 0.3906], ["Si", 0.3333, 0.1667, 0.3906], ["Si", 0.5, 0.5, 0.3906], ["Si", 0.6667, 0.8333, 0.3906], ["Si", 0.5, 1.0, 0.3906], ["Si", 0.6667, 0.3333, 0.3906], ["Si", 0.8333, 0.6667, 0.3906], ["Si", 0.8333, 0.1667, 0.3906], ["C", 0.1667, 0.6667, 0.3763], ["C", 0.3333, 0.0, 0.3763], ["C", 0.1667, 0.1667, 0.3763], ["C", 0.3333, 0.5, 0.3763], ["C", 0.5, 0.8333, 0.3763], ["C", 0.5, 0.3333, 0.3763], ["C", 0.6667, 0.6667, 0.3763], ["C", 0.8333, 0.0, 0.3763], ["C", 0.6667, 0.1667, 0.3763], ["C", 0.8333, 0.5, 0.3763], ["C", 0.0, 0.8333, 0.3763], ["C", 0.0, 0.3333, 0.3763], ["H", 0.1667, 0.6667, 0.3522], ["H", 0.3333, 0.0, 0.3522], ["H", 0.1667, 0.1667, 0.3522], ["H", 0.3333, 0.5, 0.3522], ["H", 0.5, 0.8333, 0.3522], ["H", 0.5, 0.3333, 0.3522], ["H", 0.6667, 0.6667, 0.3522], ["H", 0.8333, 0.0, 0.3522], ["H", 0.6667, 0.1667, 0.3522], ["H", 0.8333, 0.5, 0.3522], ["H", 0.0, 0.8333, 0.3522], ["H", 0.0, 0.3333, 0.3522], ["Si", 0.997, 0.5004, 0.9995], ["Si", 0.1601, 0.8277, 0.9991], ["Si", 0.9992, 0.9998, 0.9993], ["Si", 0.17, 0.3343, 0.0001], ["Si", 0.334, 0.6646, 0.0002], ["Si", 0.3282, 0.1594, 0.9988], ["Si", 0.4977, 0.496, 0.002], ["Si", 0.6663, 0.8346, 0.9998], ["Si", 0.4984, 0.9992, 0.0004], ["Si", 0.6613, 0.3302, 0.9995], ["Si", 0.8288, 0.6626, 0.9999], ["Si", 0.8354, 0.1694, 0.0006], ["C", 0.1658, 0.6651, 0.0134], ["C", 0.329, 0.9948, 0.0137], ["C", 0.166, 0.1647, 0.0137], ["C", 0.3341, 0.5, 0.0155], ["C", 0.4995, 0.8331, 0.0137], ["C", 0.4954, 0.3275, 0.0142], ["C", 0.665, 0.6666, 0.0137], ["C", 0.8332, 0.0009, 0.0141], ["C", 0.6668, 0.1668, 0.0137], ["C", 0.8293, 0.4969, 0.0139], ["C", 0.996, 0.8311, 0.0136], ["C", 0.001, 0.3352, 0.0138], ["Si", 0.1666, 0.6664, 0.0563], ["Si", 0.332, 0.9987, 0.0564], ["Si", 0.1668, 0.1661, 0.0564], ["Si", 0.3333, 0.4999, 0.0572], ["Si", 0.4999, 0.8332, 0.0565], ["Si", 0.4987, 0.3316, 0.0567], ["Si", 0.6666, 0.6671, 0.0566], ["Si", 0.8335, 0.0002, 0.0567], ["Si", 0.667, 0.1671, 0.0565], ["Si", 0.8324, 0.4991, 0.0565], ["Si", 0.9993, 0.8331, 0.0564], ["Si", 0.0003, 0.3339, 0.0565], ["C", 0.1667, 0.5, 0.0708], ["C", 0.3333, 0.8333, 0.0708], ["C", 0.1667, 1.0, 0.0708], ["C", 0.3333, 0.3333, 0.0708], ["C", 0.5, 0.6667, 0.0708], ["C", 0.5, 0.1667, 0.0708], ["C", 0.6667, 0.5, 0.0708], ["C", 0.8333, 0.8333, 0.0708], ["C", 0.6667, 1.0, 0.0708], ["C", 0.8333, 0.3333, 0.0708], ["C", 0.0, 0.6667, 0.0708], ["C", 0.0, 0.1667, 0.0708], ["Si", 0.1667, 0.5, 0.1135], ["Si", 0.3333, 0.8333, 0.1135], ["Si", 0.1667, 1.0, 0.1135], ["Si", 0.3333, 0.3333, 0.1135], ["Si", 0.5, 0.6667, 0.1135], ["Si", 0.5, 0.1667, 0.1135], ["Si", 0.6667, 0.5, 0.1135], ["Si", 0.8333, 0.8333, 0.1135], ["Si", 0.6667, 1.0, 0.1135], ["Si", 0.8333, 0.3333, 0.1135], ["Si", 0.0, 0.6667, 0.1135], ["Si", 0.0, 0.1667, 0.1135], ["C", 0.1667, 0.6667, 0.1277], ["C", 0.3333, 0.0, 0.1277], ["C", 0.1667, 0.1667, 0.1277], ["C", 0.3333, 0.5, 0.1277], ["C", 0.5, 0.8333, 0.1277], ["C", 0.5, 0.3333, 0.1277], ["C", 0.6667, 0.6667, 0.1277], ["C", 0.8333, 0.0, 0.1277], ["C", 0.6667, 0.1667, 0.1277], ["C", 0.8333, 0.5, 0.1277], ["C", 0.0, 0.8333, 0.1277], ["C", 0.0, 0.3333, 0.1277], ["Si", 0.1667, 0.6667, 0.1702], ["Si", 0.3333, 0.0, 0.1702], ["Si", 0.1667, 0.1667, 0.1702], ["Si", 0.3333, 0.5, 0.1702], ["Si", 0.5, 0.8333, 0.1702], ["Si", 0.5, 0.3333, 0.1702], ["Si", 0.6667, 0.6667, 0.1702], ["Si", 0.8333, 0.0, 0.1702], ["Si", 0.6667, 0.1667, 0.1702], ["Si", 0.8333, 0.5, 0.1702], ["Si", 0.0, 0.8333, 0.1702], ["Si", 0.0, 0.3333, 0.1702], ["C", 1.0, 0.5, 0.1843], ["C", 0.1667, 0.8333, 0.1843], ["C", 0.0, 0.0, 0.1843], ["C", 0.1667, 0.3333, 0.1843], ["C", 0.3333, 0.6667, 0.1843], ["C", 0.3333, 0.1667, 0.1843], ["C", 0.5, 0.5, 0.1843], ["C", 0.6667, 0.8333, 0.1843], ["C", 0.5, 1.0, 0.1843], ["C", 0.6667, 0.3333, 0.1843], ["C", 0.8333, 0.6667, 0.1843], ["C", 0.8333, 0.1667, 0.1843], ["Si", 1.0, 0.5, 0.2269], ["Si", 0.1667, 0.8333, 0.2269], ["Si", 0.0, 0.0, 0.2269], ["Si", 0.1667, 0.3333, 0.2269], ["Si", 0.3333, 0.6667, 0.2269], ["Si", 0.3333, 0.1667, 0.2269], ["Si", 0.5, 0.5, 0.2269], ["Si", 0.6667, 0.8333, 0.2269], ["Si", 0.5, 1.0, 0.2269], ["Si", 0.6667, 0.3333, 0.2269], ["Si", 0.8333, 0.6667, 0.2269], ["Si", 0.8333, 0.1667, 0.2269], ["C", 0.1667, 0.6667, 0.2411], ["C", 0.3333, 0.0, 0.2411], ["C", 0.1667, 0.1667, 0.2411], ["C", 0.3333, 0.5, 0.2411], ["C", 0.5, 0.8333, 0.2411], ["C", 0.5, 0.3333, 0.2411], ["C", 0.6667, 0.6667, 0.2411], ["C", 0.8333, 0.0, 0.2411], ["C", 0.6667, 0.1667, 0.2411], ["C", 0.8333, 0.5, 0.2411], ["C", 0.0, 0.8333, 0.2411], ["C", 0.0, 0.3333, 0.2411], ["H", 0.1667, 0.6667, 0.2653], ["H", 0.3333, 0.0, 0.2653], ["H", 0.1667, 0.1667, 0.2653], ["H", 0.3333, 0.5, 0.2653], ["H", 0.5, 0.8333, 0.2653], ["H", 0.5, 0.3333, 0.2653], ["H", 0.6667, 0.6667, 0.2653], ["H", 0.8333, 0.0, 0.2653], ["H", 0.6667, 0.1667, 0.2653], ["H", 0.8333, 0.5, 0.2653], ["H", 0.0, 0.8333, 0.2653], ["H", 0.0, 0.3333, 0.2653], ["N", 0.339, 0.1745, 0.655], ["Ti", 0.1871, 0.1792, 0.6772], ["O", 0.1963, 0.4703, 0.9109], ["O", 0.348, 0.5975, 0.8596], ["O", 0.5119, 0.6777, 0.6993], ["O", 0.0679, 0.8731, 0.814], ["O", 0.8505, 0.0768, 0.9045], ["O", 0.6687, 0.3546, 0.6543], ["N", 0.6867, 0.0144, 0.7045], ["O", 0.133, 0.1187, 0.899], ["O", 0.4609, 0.406, 0.748], ["O", 0.4966, 0.5352, 0.9128], ["O", 0.5654, 0.4402, 0.799], ["Ti", 0.8358, 0.0076, 0.9443], ["O", 0.5067, 0.931, 0.8523], ["Ti", 0.5134, 0.6093, 0.8755], ["O", 0.6097, 0.2875, 0.758], ["O", 0.6769, 0.8415, 0.655], ["Ti", 0.0577, 0.0386, 0.7368], ["O", 0.9761, 0.6459, 0.7036], ["O", 0.3198, 0.1358, 0.9615], ["Ti", 0.8588, 0.4812, 0.8743], ["O", 0.4457, 0.4053, 0.8586], ["O", 0.4815, 0.9714, 0.6562], ["Ti", 0.8408, 0.4693, 0.6832], ["Ti", 0.2601, 0.9965, 0.8101], ["Ti", 0.8383, 0.7847, 0.7662], ["O", 0.8316, 0.8371, 0.6982], ["O", 0.8271, 0.6695, 0.6544], ["O", 0.7812, 0.5307, 0.9108], ["O", 0.5574, 0.0556, 0.903], ["Ti", 0.7756, 0.1298, 0.8033], ["Mg", 0.2851, 0.2106, 0.8641], ["O", 0.0113, 0.157, 0.7061], ["Mg", 0.9249, 0.4934, 0.8014], ["O", 0.6609, 0.6598, 0.7513], ["O", 0.3058, 0.9961, 0.9147], ["Ti", 0.6452, 0.1706, 0.726], ["O", 0.1119, 0.1994, 0.8425], ["Ti", 0.8391, 0.0264, 0.6828], ["N", 0.1862, 0.3503, 0.9621], ["Ti", 0.8893, 0.775, 0.8345], ["O", 0.8182, 0.6437, 0.9628], ["Ti", 0.4765, 0.1245, 0.9358], ["O", 0.6132, 0.8076, 0.8878], ["O", 0.2671, 0.4388, 0.7884], ["Ti", 0.1519, 0.2465, 0.7977], ["Ti", 0.334, 0.5011, 0.943], ["O", 0.9866, 0.4167, 0.8635], ["Ti", 0.0244, 0.6694, 0.7435], ["O", 0.2159, 0.7447, 0.7576], ["Ti", 0.6085, 0.4477, 0.8389], ["O", 0.5019, 0.0134, 0.9638], ["O", 0.0294, 0.4778, 0.7588], ["Ti", 0.5149, 0.8656, 0.689], ["O", 0.9236, 0.9056, 0.8635], ["O", 0.0284, 0.5846, 0.9047], ["O", 0.6756, 0.6365, 0.8525], ["O", 0.9896, 0.5047, 0.9624], ["Mg", 0.3306, 0.9954, 0.683], ["O", 0.4119, 0.8939, 0.7175], ["O", 0.7799, 0.2884, 0.8079], ["O", 0.0085, 0.0143, 0.6538], ["Ti", 0.6703, 0.4796, 0.7465], ["Ti", 0.6578, 0.9869, 0.878], ["N", 0.8539, 0.5914, 0.7671], ["Mg", 0.3515, 0.7434, 0.8312], ["O", 0.3401, 0.6588, 0.6553], ["O", 0.6739, 0.5067, 0.702], ["O", 0.0315, 0.8495, 0.7476], ["O", 0.882, 0.5908, 0.8394], ["O", 0.6812, 0.8556, 0.9626], ["Ti", 0.3257, 0.5113, 0.6827], ["O", 0.4205, 0.7224, 0.782], ["O", 0.9723, 0.4839, 0.6545], ["Ti", 0.613, 0.454, 0.9335], ["O", 0.0072, 0.8286, 0.9151], ["Ti", 0.9725, 0.0881, 0.8695], ["O", 0.8438, 0.1526, 0.654], ["O", 0.851, 0.1749, 0.9627], ["O", 0.5145, 0.5141, 0.6546], ["O", 0.13, 0.8112, 0.9623], ["Ti", 0.2066, 0.5782, 0.7783], ["Mg", 0.0043, 0.828, 0.6788], ["Ti", 0.4994, 0.3179, 0.6807], ["O", 0.7881, 0.7966, 0.8053], ["O", 0.4944, 0.4881, 0.965], ["Mg", 0.0227, 0.3628, 0.941], ["O", 0.1821, 0.3417, 0.654], ["Mg", 0.0128, 0.3444, 0.7237], ["O", 0.3544, 0.8955, 0.8073], ["Ti", 0.419, 0.8997, 0.7668], ["O", 0.242, 0.7611, 0.8711], ["O", 0.3546, 0.048, 0.7691], ["Ti", 0.1607, 0.5566, 0.8796], ["Ti", 0.9738, 0.6679, 0.9366], ["O", 0.6374, 0.3207, 0.9621], ["O", 0.2042, 0.4937, 0.7096], ["O", 0.1606, 0.0199, 0.7013], ["Ti", 0.416, 0.2506, 0.7718], ["O", 0.879, 0.9654, 0.7541], ["N", 0.5066, 0.1846, 0.704], ["Ti", 0.6767, 0.6793, 0.683], ["O", 0.347, 0.6564, 0.9634], ["O", 0.8016, 0.074, 0.846], ["Mg", 0.4809, 0.5673, 0.7761], ["O", 0.9607, 0.1976, 0.7912], ["O", 0.1696, 0.8474, 0.6555], ["Ti", 0.1366, 0.0041, 0.9302], ["O", 0.1437, 0.5952, 0.8135], ["O", 0.5036, 0.2908, 0.914], ["O", 0.6812, 0.348, 0.8617], ["N", 0.8163, 0.3326, 0.7114], ["N", 0.1884, 0.1761, 0.7621], ["O", 0.3373, 0.3379, 0.6967], ["N", 0.9967, 0.0078, 0.9599], ["Ti", 0.3702, 0.9494, 0.878], ["O", 0.3147, 0.0456, 0.8528], ["O", 0.3172, 0.2013, 0.8104], ["O", 0.6184, 0.0378, 0.7696]]}, "definitions": "The barrier for holes is the channel's valence edge less the insulator's, and that for electrons is the insulator's conduction edge less the channel's. By our own rule, the glass's valence edge passes over one filled level for every 20 anions, which in oxides usually puts it 0.2 to 0.7 eV under the highest, and with nitrogen can put it further. Its conduction edge passes over up to as many empty levels that are spread over fewer than ten atoms.", "run_times": ["r²SCAN and HSE06 on the channel's crystal (8 atoms): 8 s on 16 vCPUs (Intel Xeon).", "melt, quench and vibrations of the glass with PET-MAD, 6 runs (109 atoms): 1,900 to 3,151 s each on 4 vCPUs (AMD EPYC).", "r²SCAN relaxation of the glass in the DFT code, 6 runs (109 atoms): 133 to 521 s each on 16 vCPUs (AMD EPYC, Intel Xeon).", "levels of the glass in the DFT code, once with HSE06 and twice with dielectric-dependent PBE0, 6 runs (109 atoms): 459 to 839 s each on 16 vCPUs (AMD EPYC, Intel Xeon).", "melt and quench of the insulator on the channel with PET-MAD, 10 runs (288 atoms): 642 to 1,975 s each on 16 vCPUs (AMD EPYC, Intel Xeon).", "r²SCAN relaxation of the stack in the DFT code, 10 runs (384 atoms): 192 to 685 s each on 16 vCPUs (AMD EPYC, Intel Xeon)."]}